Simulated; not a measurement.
{"formula": "Nb6VPt", "space_group": "Pm-3", "property": "plasma frequency and Fermi velocity", "method": {"name": "r²SCAN", "program": "The DFT code and BoltzTraP2 26.3.1", "known_error": "In our tests on 28 metals, its plasma frequencies missed the measured ones by 13% in the median and were mostly too high, most of all in the magnets Fe and FeSn, at 1.7 and 2.6 times the measured."}, "notes": ["BoltzTraP2 interpolated the bands from 238 irreducible k-points. The sums over the Fermi surface are at 300 K, without spin–orbit coupling. The plasma frequency is Drude's, unscreened. All electrons are taken to have one mean free path λ, which isn't calculated. Correlations that make electrons heavier are left out.", "These are the figures of the magnetic order that is given, and can change much with that order.", "The remaining notes are on the crystal's structure and ground state.", "r²SCAN can give a metal moments that are too large, or that the real one lacks, and can choose the wrong order."], "values": {"plasma_frequency_eV": 3.69, "rms_fermi_velocity_1e5_m_per_s": 3.06, "resistivity_times_mean_free_path_1e-16_ohm_m2": 11.9, "spin_polarisation_of_current_percent": 20}, "structure": {"cell": {"a": 5.174}, "sites": [["Nb", "6f", 0.2485, 0, 0.5], ["V", "1a", 0, 0, 0], ["Pt", "1b", 0.5, 0.5, 0.5]], "relaxed_in": "r²SCAN", "starting_structure": "a calculated one from the Alexandria database"}, "ground_state": {"method": "r²SCAN", "program": "dft", "energy_above_hull_meV_per_atom": 20, "magnetic_order": "ferromagnetic"}, "notes_on_the_results": {"notes": ["The mean plasma frequency is 2.85 eV for the majority spin and 2.33 eV for the minority spin, which add in squares. In these sums the two spins have 0.46 and 0.51 states per eV and atom, with root-mean-square velocities of 3.44 and 2.67 × 10⁵ m/s. With one relaxation time, the current's spin polarisation is 20%, in favour of the majority spin."]}, "run_times": {"this_property": ["r²SCAN single point with band energies, 5 runs (8 atoms, 864 k-points, spin-polarised): from 10 s (bands at 45 k-points) to 28 s (bands at 320 k-points) on 16 vCPUs (AMD EPYC), summing to 89 s.", "BoltzTraP2, band interpolation and Boltzmann transport, 3 runs (8 atoms, 14 bands): from 8 s (45 irreducible k-points) to 11 s (238 irreducible k-points) on 4 vCPUs (AMD EPYC), summing to 27 s.", "Together these used 26 vCPU-minutes."]}}